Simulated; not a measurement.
{"material": "amorphous As₂₃Te₇₇", "family": "infrared chalcogenide glasses", "design": {"base": "Te", "second": "As", "second_percent": 23, "third": null, "third_percent": 0, "fourth": null, "fourth_percent": 0}, "nominal_atomic_percent": {"As": 23.0, "Te": 77.0}, "method": "One cell of this glass. A learned potential (a NEP) made a melt of about 100 atoms at 1400 K. The DFT code then cooled it on r²SCAN+rVV10's own forces, from 1200 to 300 K at 14 K/ps under 0.3 GPa, at Γ, with large-core PAW datasets, a cutoff of 300 eV, a smearing of 0.15 eV, steps of 12 fs and a loose convergence of the electrons. It then relaxed the atoms and the volume at 0 K, with its usual datasets. One cell's values scatter about the glass's. The load was chosen to bring six trial glasses near their measured densities when a learned potential cooled them. So fast a quench leaves more disorder than a real glass has, and the composition may really crystallise or unmix. The DFT code calculated the cells in r²SCAN+rVV10 at Γ, without spin. A cell counts as relaxed if no force is over 0.15 eV/Å. A learned potential proposes how the ions follow a strain or a field, and directions in which it slides are pinned. That can leave one cell's modulus a fifth too high. The moduli are Voigt's averages, an upper bound. Neighbours are counted within 0.4 Å of the sum of their covalent radii but not across four-membered rings, and their means are over the atoms. The mean bond length averages each kind of bond's median. The formation energy is from the elements' crystals, in the same build and at the same cutoff but on their own k-meshes, with no correction. The electrons' responses are plain r²SCAN's. ε∞ and the Born charges are by perturbation theory, on a shifted 2×2×2 mesh. The spectrum is the DFT code's, of independent electrons on a 2×2×2 mesh, with the empty bands raised by HSE06's shift. Tauc's line is fitted where α is 100,000 to 400,000 per cm. The index is at 1550 nm, from that spectrum alone. The index leaves out the defects' absorption, below the Tauc gap or under 0.25 eV in r²SCAN. From that cut up to the foot of the range of Tauc's fit, or to 0.2 eV above the cut if that is higher, ε₂ is capped by a curve of Tauc's form, (1 − cut/E)², which is scaled to meet the spectrum there, so that ε₂ falls to zero with no step. That shape is a choice. The cut, and the share of ε₂ that the cap keeps, are the whole glass's. A nearly gapless cell's index can be a fifth from the others'. In plain r²SCAN this cell's gap is 0.82 eV at Γ, but 0.71 eV on the spectrum's mesh, so a gap at Γ overstates its band gap.", "check_against_measurements": "None of these values has been checked against measurements.", "atoms_in_the_cell": {"As": 24, "Te": 79}, "density_g_per_cm3": 5.309, "youngs_modulus_gpa": null, "mean_coordination": 2.33, "mean_bond_length_angstrom": 2.7, "formation_energy_ev_per_atom": 0.112, "static_dielectric_constant": 21.506, "refractive_index": 3.879, "tauc_gap_ev": 0.866, "bulk_modulus_gpa": null, "shear_modulus_gpa": null, "electronic_dielectric_constant": 13.821, "hse06_gap_between_levels_at_gamma_ev": 1.164, "failures": [], "structure_relaxed_by_dft": {"cubic_cell_side_angstrom": 15.488, "positions_angstrom": {"As": [[12.415, 15.332, 6.262], [6.029, 0.121, 5.732], [14.267, 14.637, 7.741], [13.978, 5.34, 8.124], [3.441, 4.067, 1.366], [1.688, 1.073, 7.14], [8.301, 13.508, 2.907], [4.603, 6.185, 8.04], [13.06, 7.843, 5.663], [14.25, 6.085, 0.14], [4.075, 3.613, 3.707], [1.139, 13.145, 12.134], [4.333, 9.717, 2.412], [0.382, 5.479, 3.051], [12.15, 11.14, 15.293], [5.58, 13.186, 9.835], [1.042, 3.588, 1.599], [13.936, 9.109, 2.504], [15.08, 1.417, 8.361], [4.576, 13.64, 1.979], [1.085, 7.294, 12.432], [0.555, 4.554, 14.835], [14.288, 10.862, 13.964], [13.304, 14.092, 9.969]], "Te": [[2.463, 6.373, 14.47], [5.108, 10.121, 7.04], [3.519, 7.586, 9.974], [4.855, 12.188, 13.742], [7.463, 9.139, 5.01], [6.938, 5.557, 14.625], [10.48, 4.851, 0.769], [6.017, 12.706, 3.987], [4.132, 14.733, 8.276], [7.138, 1.516, 3.733], [7.069, 2.427, 12.919], [4.921, 9.221, 15.382], [10.411, 15.164, 12.528], [14.071, 1.623, 15.307], [7.239, 10.136, 11.248], [0.153, 0.912, 10.897], [7.321, 4.349, 1.626], [12.606, 4.374, 14.467], [2.298, 12.356, 4.703], [5.75, 5.635, 3.475], [9.63, 10.753, 6.023], [10.368, 10.492, 13.42], [7.681, 4.124, 10.703], [2.138, 10.963, 13.008], [12.267, 2.401, 6.725], [8.864, 2.814, 7.434], [0.564, 8.706, 0.878], [3.94, 7.832, 6.058], [9.46, 8.904, 10.138], [10.315, 4.858, 10.95], [2.349, 1.552, 13.821], [11.373, 12.597, 9.013], [15.187, 12.051, 10.194], [7.446, 8.168, 15.394], [2.839, 10.657, 8.638], [12.129, 12.892, 3.244], [8.07, 14.307, 6.853], [2.002, 13.116, 7.501], [9.972, 2.171, 4.936], [11.995, 1.341, 1.622], [0.371, 6.918, 7.202], [7.579, 14.878, 9.468], [11.685, 6.45, 7.394], [6.186, 2.589, 6.856], [14.196, 7.77, 13.593], [8.61, 11.692, 0.945], [0.404, 5.02, 11.269], [13.447, 2.548, 11.305], [11.209, 9.2, 4.386], [2.759, 14.846, 3.499], [13.619, 6.411, 10.476], [2.779, 11.654, 1.67], [11.961, 8.734, 0.745], [11.752, 5.882, 2.988], [7.638, 13.25, 14.418], [14.309, 15.139, 4.379], [8.251, 6.749, 6.196], [14.401, 13.594, 13.685], [12.782, 10.921, 11.805], [5.612, 7.982, 11.762], [3.497, 3.61, 12.276], [13.705, 4.175, 4.021], [0.433, 1.884, 4.942], [0.218, 14.745, 0.344], [9.523, 1.837, 13.959], [4.554, 2.594, 9.907], [7.077, 7.016, 8.631], [4.07, 1.639, 0.495], [2.307, 8.072, 2.937], [11.362, 1.038, 10.266], [7.394, 15.389, 1.346], [10.268, 7.36, 12.284], [2.725, 3.394, 7.923], [14.38, 11.653, 2.15], [12.559, 11.88, 6.636], [2.118, 4.923, 5.016], [4.796, 14.38, 12.048], [11.164, 14.311, 1.052], [14.43, 9.507, 7.134]]}}, "notes_on_the_results": {"why_null": "Values of youngs_modulus_gpa, bulk_modulus_gpa and shear_modulus_gpa that aren't known to be sound are left out."}, "run_times": ["melt and quench on a learned NEP in LAMMPS, and an anneal on PET-MAD-S 1.6, of which only 4 hot melts are used here, 6 runs (97 to 103 atoms): 980 to 1,269 s each on 4 vCPUs (AMD EPYC).", "r²SCAN+rVV10 dynamics in the DFT code, for one of a quench's four stages, 16 runs (97 to 103 atoms): 142 to 230 s each on one H100.", "r²SCAN+rVV10 relaxation, 4 runs (97 to 103 atoms): 447 to 720 s each on 8 vCPUs (AMD EPYC, Intel Xeon).", "r²SCAN optical spectrum and HSE06 levels in the DFT code, 4 runs (97 to 103 atoms): 155 to 479 s each on 16 vCPUs (AMD EPYC, Intel Xeon).", "r²SCAN+rVV10 elastic constants in the DFT code, with the ions' moves proposed by the learned potential PET-MAD-S 1.6, 4 runs (97 to 103 atoms): 260 to 777 s each on 16 vCPUs (AMD EPYC, Intel Xeon).", "r²SCAN response to a field in the DFT code, 3 runs (97 to 103 atoms): 25 to 26 s each on one H100.", "r²SCAN+rVV10 force constants in the DFT code, along moves proposed by the learned potential PET-MAD-S 1.6, 3 runs (97 to 103 atoms): 184 to 257 s each on 16 vCPUs (AMD EPYC, Intel Xeon)."]}